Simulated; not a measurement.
{"formula": "NbRuGe", "space_group": "Ima2", "property": "plasma frequency and Fermi velocity", "method": {"name": "r²SCAN", "program": "The DFT code and BoltzTraP2 26.3.1", "known_error": "In our tests on 28 metals, its plasma frequencies missed the measured ones by 13% in the median and were mostly too high, most of all in the magnets Fe and FeSn, at 1.7 and 2.6 times the measured."}, "notes": ["BoltzTraP2 interpolated the bands from 129 irreducible k-points. The sums over the Fermi surface are at 300 K, without spin–orbit coupling. The plasma frequency is Drude's, unscreened. All electrons are taken to have one mean free path λ, which isn't calculated. Correlations that make electrons heavier are left out."], "structure": {"cell": {"a": 7.42, "b": 11.278, "c": 6.597}, "sites": [["Nb", "4b", 0.25, 0.0011, 0], ["Nb", "4b", 0.25, 0.23, 0.3498], ["Nb", "4b", 0.25, 0.6922, 0.8832], ["Ru", "4a", 0, 0, 0.3372], ["Ru", "8c", 0.0449, 0.6228, 0.2078], ["Ge", "4b", 0.25, 0.0421, 0.5876], ["Ge", "8c", 0.0051, 0.6669, 0.5822]], "relaxed_in": "r²SCAN", "starting_structure": "a calculated one from the Alexandria database"}, "values": {"plasma_frequency_eV": 1.97, "rms_fermi_velocity_1e5_m_per_s": 1.98, "resistivity_times_mean_free_path_1e-16_ohm_m2": 26.3, "lowest_plasma_frequency_eV": 1.29, "highest_plasma_frequency_eV": 2.68, "resistivity_times_mean_free_path_along_best_axis_1e-16_ohm_m2": 14.3, "resistivity_times_mean_free_path_along_worst_axis_1e-16_ohm_m2": 59.6}, "ground_state": {"method": "r²SCAN", "program": "dft", "energy_above_hull_meV_per_atom": 0, "magnetic_order": "none"}, "notes_on_the_results": {"notes": ["The plasma frequency is 2.68 eV along a, 1.67 along b and 1.29 along c, with a root mean square of 1.97. On their own k-mesh, these sums have 0.58 states per eV and atom at the Fermi level.", "The resistivity times λ is 14.3 × 10⁻¹⁶ Ω m² along a, 36.6 along b and 59.6 along c, with a harmonic mean of 26.3."]}, "run_times": {"this_property": ["r²SCAN single point with band energies, 3 runs (18 atoms, 180 k-points): from 13 s (bands at 54 k-points) to 48 s (bands at 320 k-points) on 16 vCPUs (AMD EPYC), summing to 92 s.", "BoltzTraP2, band interpolation and Boltzmann transport, 2 runs (18 atoms, 9 bands): 4 s (54 irreducible k-points) and 4 s (129 irreducible k-points) on 4 vCPUs (Intel Xeon).", "Together these used 25 vCPU-minutes."]}}